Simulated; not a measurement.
{"series": "Atoms on a site of Se, beside a vacancy on a site of Se across the layer, in monolayer WSe₂", "what_changes": "what is put in", "about": "These values are gathered from the members' own records, and the series may have further members that aren't given here. A pair of members is compared in the methods that have both. The methods disagree on it if two put it in opposite orders, each by more than any stated margin, and it's otherwise too close to tell if one is within that margin. Signs are counted likewise. A percentage is null where the mean size is within the margin. Agreement between methods doesn't show that they're right.", "quantities": [{"quantity": "the neutral defect's formation energy, with every element from its own phase, in eV", "methods_and_checks": ["Plane-wave DFT, of single defects or pairs in free-standing monolayers, in cells of 72 to 252 sites at Γ, with no spin–orbit coupling. Each charge's lowest shape and spin was searched for, and charged cells are corrected to a lone defect. HSE06, r²SCAN+rVV10 and rev-vdW-DF2 are relaxed on their own lattices. The screened hybrid, whose exact exchange follows the sheet's screening, is a single point on HSE06's structure. X_Y is X on a site of Y, v a vacancy, ad an adatom and i an interstitial. The levels missed their lab check, by about 15% of the gap against 12 that were measured on substrates, and ordered those no better than chance. HSE06's type of doping was right in 24 of 26 cases. No formation energy was checked against a measurement."], "members": [{"member": "v_Se–v_Se(across)", "HSE06": 5.35, "r²SCAN+rVV10": 5.27, "rev-vdW-DF2": 4.85}, {"member": "H_Se–v_Se(across)", "HSE06": 5.16, "r²SCAN+rVV10": 5.07, "rev-vdW-DF2": 4.78}, {"member": "C_Se–v_Se(across)", "HSE06": 4.91, "r²SCAN+rVV10": 4.74, "rev-vdW-DF2": 4.48}, {"member": "N_Se–v_Se(across)", "HSE06": 3.76, "r²SCAN+rVV10": 3.38, "rev-vdW-DF2": 3.19}, {"member": "O_Se–v_Se(across)", "HSE06": 1.37, "r²SCAN+rVV10": 0.96, "rev-vdW-DF2": 0.66}, {"member": "F_Se–v_Se(across)", "HSE06": 2.48, "r²SCAN+rVV10": 2.02, "rev-vdW-DF2": 1.94}, {"member": "Si_Se–v_Se(across)", "HSE06": 5.97, "r²SCAN+rVV10": 5.9, "rev-vdW-DF2": 5.5}, {"member": "P_Se–v_Se(across)", "HSE06": 4.28, "r²SCAN+rVV10": 4.23, "rev-vdW-DF2": 3.97}, {"member": "S_Se–v_Se(across)", "HSE06": 2.44, "r²SCAN+rVV10": 2.36, "rev-vdW-DF2": 2.1}, {"member": "Cl_Se–v_Se(across)", "HSE06": 3.66, "r²SCAN+rVV10": 3.27, "rev-vdW-DF2": 3.1}, {"member": "As_Se–v_Se(across)", "HSE06": 4.81, "r²SCAN+rVV10": 4.73, "rev-vdW-DF2": 4.39}, {"member": "Br_Se–v_Se(across)", "HSE06": 4.17, "r²SCAN+rVV10": 4.08, "rev-vdW-DF2": 3.88}, {"member": "Te_Se–v_Se(across)", "HSE06": 3.84, "r²SCAN+rVV10": 3.86, "rev-vdW-DF2": 3.57}, {"member": "W_Se–v_Se(across)", "HSE06": 8.68, "r²SCAN+rVV10": 8.62, "rev-vdW-DF2": 8.0}], "agreement": {"margin": 0.1, "all methods": {"on_each_member's_sign": {"agree": 14, "disagree": 0}, "on_each_pair's_order": {"agree": 85, "disagree": 0, "too_close_to_tell": 6}}, "r²SCAN+rVV10 against HSE06": {"on_each_member's_sign": {"agree": 14, "disagree": 0}, "on_each_pair's_order": {"agree": 87, "disagree": 0, "too_close_to_tell": 4}, "mean_difference": -0.171, "mean_absolute_difference_as_percent_of_the_mean_size": 4.0, "mean_absolute_difference_in_changes_between_members_as_percent_of_their_mean_size": 8.8}, "rev-vdW-DF2 against HSE06": {"on_each_member's_sign": {"agree": 14, "disagree": 0}, "on_each_pair's_order": {"agree": 85, "disagree": 0, "too_close_to_tell": 6}, "mean_difference": -0.462, "mean_absolute_difference_as_percent_of_the_mean_size": 10.6, "mean_absolute_difference_in_changes_between_members_as_percent_of_their_mean_size": 8.4}}}, {"quantity": "the (+1/0) level, in eV above the middle of each method's own gap", "methods_and_checks": ["Plane-wave DFT, of single defects or pairs in free-standing monolayers, in cells of 72 to 252 sites at Γ, with no spin–orbit coupling. Each charge's lowest shape and spin was searched for, and charged cells are corrected to a lone defect. HSE06, r²SCAN+rVV10 and rev-vdW-DF2 are relaxed on their own lattices. The screened hybrid, whose exact exchange follows the sheet's screening, is a single point on HSE06's structure. X_Y is X on a site of Y, v a vacancy, ad an adatom and i an interstitial. The levels missed their lab check, by about 15% of the gap against 12 that were measured on substrates, and ordered those no better than chance. HSE06's type of doping was right in 24 of 26 cases. No formation energy was checked against a measurement."], "members": [{"member": "v_Se–v_Se(across)", "note": "No such level was found in or near the gap."}, {"member": "H_Se–v_Se(across)", "note": "HSE06's gap is 2.08 eV.", "HSE06": -0.48, "screened hybrid": -0.46, "r²SCAN+rVV10": -0.45, "rev-vdW-DF2": -0.44}, {"member": "C_Se–v_Se(across)", "note": "HSE06's gap is 2.08 eV.", "HSE06": -1.27, "screened hybrid": -1.2, "r²SCAN+rVV10": -1.13}, {"member": "N_Se–v_Se(across)", "note": "HSE06's gap is 2.08 eV.", "HSE06": -0.41, "screened hybrid": -0.39, "r²SCAN+rVV10": -0.38, "rev-vdW-DF2": -0.36}, {"member": "O_Se–v_Se(across)", "note": "HSE06's gap is 2.08 eV. At the charge +1 the carrier is lower when spread over the cell in HSE06, where a higher state that holds it is counted.", "HSE06": -1.43, "screened hybrid": -1.4}, {"member": "F_Se–v_Se(across)", "note": "HSE06's gap is 2.08 eV.", "HSE06": -0.29, "screened hybrid": -0.27, "r²SCAN+rVV10": -0.25, "rev-vdW-DF2": -0.23}, {"member": "Si_Se–v_Se(across)", "note": "No such level was found in or near the gap."}, {"member": "P_Se–v_Se(across)", "note": "HSE06's gap is 2.08 eV.", "HSE06": -0.93, "screened hybrid": -0.9, "r²SCAN+rVV10": -0.83, "rev-vdW-DF2": -0.85}, {"member": "S_Se–v_Se(across)", "note": "No such level was found in or near the gap."}, {"member": "Cl_Se–v_Se(across)", "note": "HSE06's gap is 2.08 eV.", "HSE06": -0.3, "screened hybrid": -0.28, "r²SCAN+rVV10": -0.27, "rev-vdW-DF2": -0.24}, {"member": "As_Se–v_Se(across)", "note": "HSE06's gap is 2.08 eV. At the charge +1, r²SCAN+rVV10 has another shape or spin than HSE06, and rev-vdW-DF2 starts from that.", "HSE06": -1.18, "screened hybrid": -1.16, "r²SCAN+rVV10": -1.07}, {"member": "Br_Se–v_Se(across)", "note": "HSE06's gap is 2.08 eV.", "HSE06": -0.3, "screened hybrid": -0.29, "r²SCAN+rVV10": -0.27, "rev-vdW-DF2": -0.24}, {"member": "Te_Se–v_Se(across)", "note": "No such level was found in or near the gap."}, {"member": "W_Se–v_Se(across)", "note": "HSE06's gap is 2.08 eV.", "HSE06": -0.65, "screened hybrid": -0.63, "r²SCAN+rVV10": -0.63, "rev-vdW-DF2": -0.65}], "agreement": {"margin": 0.1, "all methods": {"on_each_member's_sign": {"agree": 10, "disagree": 0}, "on_each_pair's_order": {"agree": 39, "disagree": 0, "too_close_to_tell": 6}}, "screened hybrid against HSE06": {"on_each_member's_sign": {"agree": 10, "disagree": 0}, "on_each_pair's_order": {"agree": 39, "disagree": 0, "too_close_to_tell": 6}, "mean_difference": 0.026, "mean_absolute_difference_as_percent_of_the_mean_size": 3.6, "mean_absolute_difference_in_changes_between_members_as_percent_of_their_mean_size": 2.8}, "r²SCAN+rVV10 against HSE06": {"on_each_member's_sign": {"agree": 9, "disagree": 0}, "on_each_pair's_order": {"agree": 31, "disagree": 0, "too_close_to_tell": 5}, "mean_difference": 0.0589, "mean_absolute_difference_as_percent_of_the_mean_size": 9.1, "mean_absolute_difference_in_changes_between_members_as_percent_of_their_mean_size": 10.8}, "rev-vdW-DF2 against HSE06": {"on_each_member's_sign": {"agree": 7, "disagree": 0}, "on_each_pair's_order": {"agree": 17, "disagree": 0, "too_close_to_tell": 4}, "mean_difference": 0.05, "mean_absolute_difference_as_percent_of_the_mean_size": 10.4, "mean_absolute_difference_in_changes_between_members_as_percent_of_their_mean_size": 10.4}}}, {"quantity": "the (0/-1) level, in eV above the middle of each method's own gap", "methods_and_checks": ["Plane-wave DFT, of single defects or pairs in free-standing monolayers, in cells of 72 to 252 sites at Γ, with no spin–orbit coupling. Each charge's lowest shape and spin was searched for, and charged cells are corrected to a lone defect. HSE06, r²SCAN+rVV10 and rev-vdW-DF2 are relaxed on their own lattices. The screened hybrid, whose exact exchange follows the sheet's screening, is a single point on HSE06's structure. X_Y is X on a site of Y, v a vacancy, ad an adatom and i an interstitial. The levels missed their lab check, by about 15% of the gap against 12 that were measured on substrates, and ordered those no better than chance. HSE06's type of doping was right in 24 of 26 cases. No formation energy was checked against a measurement."], "members": [{"member": "v_Se–v_Se(across)", "note": "HSE06's gap is 2.08 eV.", "HSE06": 0.6, "screened hybrid": 0.61, "r²SCAN+rVV10": 0.61, "rev-vdW-DF2": 0.61}, {"member": "H_Se–v_Se(across)", "note": "HSE06's gap is 2.08 eV.", "HSE06": 0.39, "screened hybrid": 0.41, "r²SCAN+rVV10": 0.4, "rev-vdW-DF2": 0.33}, {"member": "C_Se–v_Se(across)", "note": "HSE06's gap is 2.08 eV.", "HSE06": 0.61, "screened hybrid": 0.61, "r²SCAN+rVV10": 0.61, "rev-vdW-DF2": 0.63}, {"member": "N_Se–v_Se(across)", "note": "HSE06's gap is 2.08 eV.", "HSE06": 0.51, "screened hybrid": 0.53, "r²SCAN+rVV10": 0.56, "rev-vdW-DF2": 0.63}, {"member": "O_Se–v_Se(across)", "note": "HSE06's gap is 2.08 eV.", "HSE06": 0.68, "screened hybrid": 0.69, "r²SCAN+rVV10": 0.69, "rev-vdW-DF2": 0.7}, {"member": "F_Se–v_Se(across)", "note": "HSE06's gap is 2.08 eV.", "HSE06": 0.68, "screened hybrid": 0.71, "r²SCAN+rVV10": 0.67, "rev-vdW-DF2": 0.57}, {"member": "Si_Se–v_Se(across)", "note": "HSE06's gap is 2.08 eV.", "HSE06": 0.27, "screened hybrid": 0.25, "r²SCAN+rVV10": 0.3, "rev-vdW-DF2": 0.32}, {"member": "P_Se–v_Se(across)", "note": "HSE06's gap is 2.08 eV.", "HSE06": -0.21, "screened hybrid": -0.19, "r²SCAN+rVV10": -0.17, "rev-vdW-DF2": -0.24}, {"member": "S_Se–v_Se(across)", "note": "HSE06's gap is 2.08 eV.", "HSE06": 0.67, "screened hybrid": 0.68, "r²SCAN+rVV10": 0.68, "rev-vdW-DF2": 0.7}, {"member": "Cl_Se–v_Se(across)", "note": "HSE06's gap is 2.08 eV.", "HSE06": 0.71, "screened hybrid": 0.73, "r²SCAN+rVV10": 0.7, "rev-vdW-DF2": 0.6}, {"member": "As_Se–v_Se(across)", "note": "HSE06's gap is 2.08 eV. In r²SCAN+rVV10 with spin–orbit coupling a carrier spreads over the cell, unlike in HSE06.", "HSE06": -0.46, "screened hybrid": -0.44, "r²SCAN+rVV10": -0.38, "rev-vdW-DF2": -0.34}, {"member": "Br_Se–v_Se(across)", "note": "HSE06's gap is 2.08 eV.", "HSE06": 0.72, "screened hybrid": 0.73, "r²SCAN+rVV10": 0.7, "rev-vdW-DF2": 0.6}, {"member": "Te_Se–v_Se(across)", "note": "HSE06's gap is 2.08 eV.", "HSE06": 0.66, "screened hybrid": 0.67, "r²SCAN+rVV10": 0.67, "rev-vdW-DF2": 0.69}, {"member": "W_Se–v_Se(across)", "note": "HSE06's gap is 2.08 eV.", "HSE06": 0.6, "screened hybrid": 0.61, "r²SCAN+rVV10": 0.61, "rev-vdW-DF2": 0.65}], "agreement": {"margin": 0.1, "all methods": {"on_each_member's_sign": {"agree": 14, "disagree": 0}, "on_each_pair's_order": {"agree": 44, "disagree": 0, "too_close_to_tell": 47}}, "screened hybrid against HSE06": {"on_each_member's_sign": {"agree": 14, "disagree": 0}, "on_each_pair's_order": {"agree": 57, "disagree": 0, "too_close_to_tell": 34}, "mean_difference": 0.0121, "mean_absolute_difference_as_percent_of_the_mean_size": 2.7, "mean_absolute_difference_in_changes_between_members_as_percent_of_their_mean_size": 3.5}, "r²SCAN+rVV10 against HSE06": {"on_each_member's_sign": {"agree": 14, "disagree": 0}, "on_each_pair's_order": {"agree": 51, "disagree": 0, "too_close_to_tell": 40}, "mean_difference": 0.0157, "mean_absolute_difference_as_percent_of_the_mean_size": 3.9, "mean_absolute_difference_in_changes_between_members_as_percent_of_their_mean_size": 8.1}, "rev-vdW-DF2 against HSE06": {"on_each_member's_sign": {"agree": 14, "disagree": 0}, "on_each_pair's_order": {"agree": 44, "disagree": 0, "too_close_to_tell": 47}, "mean_difference": 0.00143, "mean_absolute_difference_as_percent_of_the_mean_size": 11.3, "mean_absolute_difference_in_changes_between_members_as_percent_of_their_mean_size": 25.6}}}]}